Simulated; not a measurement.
{"subject": "a clean grain boundary", "material": "Ru (hcp)", "boundary": "(11-21)[1-100] symmetric tilt boundary", "method": "Plane-wave PAW DFT in our DFT code, at 0 K, without vibrations or spin–orbit coupling. The cell is a periodic bicrystal of 40 atoms, with two equivalent boundaries about 13 Å apart. r²SCAN relaxed its atoms (to 0.01 eV/Å, from a shaken start in place of the program's test for saddles) and its third vector, with the other two held at r²SCAN's bulk lattice. The boundary's energy is the bicrystal's excess over the perfect crystal, on the same k-points in the plane. The work of separation is the energy to part one boundary into two faces in the same repeat, so it has no plastic work and no larger reconstruction. The faces are as the cut leaves them, and may keep part of the boundary. r²SCAN relaxed the faces on a coarser mesh, and their energy is on the bicrystal's. The values in PBEsol and RPBE are single points on r²SCAN's structures, scaled evenly to each method's own bulk volume. The bicrystal's mesh has 160 k-points, a Gaussian smearing of 0.15 eV is extrapolated to none, and the smooth cutoff's middle is 450 eV in r²SCAN, 450 eV in PBEsol and 450 eV in RPBE. The search for lower electronic states was on for these energies.", "search": "Potentials only proposed the structures. 2,897 trials, many with annealing, varied the grains' slide and the boundary's number of atoms, in repeats of up to 4 coincidence cells. Most ran on the learned potential NEP89, and the learned potential PET-MAD ranked the best. The first two searches, which were independent, ended on the same energy. No other form came close on the potential, and r²SCAN relaxed this one. The cut is the weakest that the potential found among 23 flat and wavy ones.", "lab_check": "This sort missed its lab check, of clean boundaries in metals. The median of three of our higher-energy boundaries stood for a polycrystal. The energies were measured hot, and ours are at 0 K. Works of separation are unchecked.", "our_tests": "These are of samples from all our crystals. Of 62 boundaries searched again, about three times as long and from other seeds, 4 fell by 3 to 5% in energy and no other by over 1%. In 30, grains 1.7 times as thick changed the energy by 1.3% on average (at most 6.5%), and the excess volume by 0.03 Å (10% of its mean). Relaxing 13 again, with no symmetry and the program's own tolerances and test for saddles, left 12 within 0.5%, while one grain of the other transformed. On six, VASP's r²SCAN was within 3% of our DFT code's in the work of separation, and in the energy within 4%, or 0.003 J/m² for a twin of 0.02.", "geometry": {"relation": "The upper grain is the lower one turned by 180° about the boundary's normal.", "disorientation_deg": 35, "lower_grain's_directions": {"x": "[1-100]", "y": "[11-2-6]"}, "r²SCAN_lattice_constants_A": [2.704, 2.704, 4.262], "in_series": ["symmetric tilt about [1-100], at 145° (the tilt angle, which is 0° on (0001))", "twins by 180° about the boundary's normal"]}, "boundary_energy_J_m2": {"r²SCAN": 0.995, "PBEsol": 1.031, "RPBE": 0.902}, "work_of_separation_J_m2": {"r²SCAN": 6.13, "PBEsol": 6.58, "RPBE": 5.2}, "agreement": "The methods agree on the sign of the boundary's energy, and span 13% of r²SCAN's value. The methods agree on the sign of the work of separation, and span 23% of r²SCAN's value.", "r²SCAN_form": {"about": "A bond joins atoms within 3.24 Å. An atom is disturbed if its nearest shells, of twelve or more atoms, lie, as a root mean square, over a tenth of the shortest bond from their places in either grain. A hole's radius is the distance from its middle to the nearest nucleus. Counts are for one boundary.", "excess_volume_A3_per_A2": 0.05, "repeat_in_coincidence_cells": 1, "repeat's_area_A2": 20.9, "the_boundary's_plane_is": "no mirror or glide plane", "disturbed_atoms_per_nm2": 23.9, "net_bonds_missing_per_nm2": 0.0, "bonds_cut_in_separation_per_nm2": 62.1, "shortest_distances_A": {"bicrystal": {"Ru–Ru": 2.52}, "bulk": {"Ru–Ru": 2.64}}, "roomiest_hole's_radius_A": {"bicrystal": 1.89, "bulk": 1.89}}, "r²SCAN_sites": {"about": "The 4 most disturbed of the boundary's unlike sites, and then the bulk's.", "columns": ["element", "height_over_the_boundary_A", "in_each_repeat", "bonds", "shortest_bond_A", "mean_bond_A", "voronoi_volume_A3", "bader_charge_e"], "rows": [["Ru", 0.0, 1, 12, 2.58, 2.7, 13.7, -0.03], ["Ru", 0.72, 2, 12, 2.52, 2.71, 13.7, 0.0], ["Ru", 1.34, 2, 12, 2.57, 2.7, 13.7, 0.0], ["Ru", 1.94, 2, 12, 2.58, 2.68, 13.6, -0.01], ["Ru", "bulk", null, 12, 2.64, 2.67, 13.5, 0.0]]}, "r²SCAN_structure": {"about": "The relaxed bicrystal, in Cartesian Å. One boundary lies at z = 12.94, and the other at about 0.", "cell": [[4.684, 0.0, 0.0], [-2.342, 4.472, 0.0], [0.0, 0.0, 25.881]], "atoms": ["Ru 2.34 2.52 0.00", "Ru 1.03 0.38 0.72", "Ru 0.16 2.82 1.34", "Ru 3.35 0.81 1.94", "Ru 2.50 3.23 2.61", "Ru 0.97 1.20 3.25", "Ru 0.19 3.65 3.89", "Ru 3.31 1.62 4.54", "Ru 2.53 4.07 5.19", "Ru 0.97 2.03 5.83", "Ru 2.52 0.00 6.47", "Ru 3.31 2.44 7.11", "Ru 0.19 0.41 7.75", "Ru 0.97 2.85 8.40", "Ru 2.53 0.82 9.05", "Ru -1.37 3.27 9.69", "Ru 0.16 1.25 10.33", "Ru 1.01 3.67 11.00", "Ru 2.50 1.65 11.60", "Ru -1.31 4.10 12.22", "Ru 0.00 1.95 12.94", "Ru 1.31 4.10 13.66", "Ru 2.18 1.65 14.28", "Ru -1.01 3.67 14.88", "Ru -0.16 1.25 15.55", "Ru 1.37 3.27 16.19", "Ru 2.15 0.82 16.83", "Ru -0.97 2.85 17.48", "Ru -0.19 0.41 18.13", "Ru 1.37 2.44 18.77", "Ru 2.16 0.00 19.41", "Ru -0.97 2.03 20.05", "Ru 2.16 4.07 20.69", "Ru 1.37 1.62 21.34", "Ru -0.19 3.65 22.00", "Ru 3.71 1.20 22.63", "Ru 2.19 3.23 23.27", "Ru 1.33 0.81 23.94", "Ru -0.16 2.82 24.54", "Ru 3.65 0.38 25.16"]}, "notes_on_the_results": {"doubts": ["In r²SCAN the cleaved cell is spin-polarised."]}, "run_times": ["search for the boundary's low forms, on the learned potential NEP89 (in LAMMPS) and the learned potential PET-MAD, 2 runs: 427 to 489 s each on 16 vCPUs (AMD EPYC, Intel Xeon).", "r²SCAN relaxation of the bulk, in our DFT code (2 atoms): 21 s on 16 vCPUs (AMD EPYC).", "r²SCAN relaxation of one form of the boundary, with single points of it and of the perfect crystal, in our DFT code (40 atoms): 99 s on 16 vCPUs (AMD EPYC).", "search for the boundary's lowest vacancy and self-interstitial, on the search's potentials (160 atoms): 130 s on 16 vCPUs (Intel Xeon).", "r²SCAN relaxation of the boundary's supercell, in our DFT code, 2 runs (160 atoms): 92 to 240 s each on 16 vCPUs (AMD EPYC).", "search for the weakest cut, on the learned potential PET-MAD (40 atoms): 54 s on 16 vCPUs (AMD EPYC).", "r²SCAN relaxation and single point of the cleaved cell, in our DFT code (40 atoms): 756 s on 16 vCPUs (AMD EPYC).", "r²SCAN single points of the bicrystal and the perfect crystal, in our DFT code (40 atoms): 281 s on 16 vCPUs (AMD EPYC).", "PBEsol relaxation of the bulk, in our DFT code (2 atoms): 17 s on 16 vCPUs (AMD EPYC).", "PBEsol single points of the bicrystal and the perfect crystal, in our DFT code (40 atoms): 142 s on 16 vCPUs (AMD EPYC).", "PBEsol single point of the cleaved cell, in our DFT code (40 atoms): 151 s on 16 vCPUs (AMD EPYC).", "RPBE relaxation of the bulk, in our DFT code (2 atoms): 17 s on 16 vCPUs (AMD EPYC).", "RPBE single points of the bicrystal and the perfect crystal, in our DFT code (40 atoms): 133 s on 16 vCPUs (AMD EPYC).", "RPBE single point of the cleaved cell, in our DFT code (40 atoms): 149 s on 16 vCPUs (AMD EPYC)."]}